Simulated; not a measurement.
{"formula": "Pd14AgTe", "space_group": "Amm2", "property": "plasma frequency and Fermi velocity", "method": {"name": "r²SCAN", "program": "The DFT code and BoltzTraP2 26.3.1", "known_error": "In our tests on 28 metals, its plasma frequencies missed the measured ones by 13% in the median and were mostly too high, most of all in the magnets Fe and FeSn, at 1.7 and 2.6 times the measured."}, "notes": ["BoltzTraP2 interpolated the bands from 7443 irreducible k-points. The sums over the Fermi surface are at 300 K, without spin–orbit coupling. The plasma frequency is Drude's, unscreened. All electrons are taken to have one mean free path λ, which isn't calculated. Correlations that make electrons heavier are left out.", "These are the figures of the magnetic order that is given, and can change much with that order."], "caution": "The crystal's structure or ground state is in some doubt; see the notes after the results.", "structure": {"cell": {"a": 9.112, "b": 5.768, "c": 9.433}, "sites": [["Pd", "2a", 0, 0, 0], ["Pd", "2a", 0, 0, 0.4961], ["Pd", "4c", 0.244, 0, 0.6757], ["Pd", "4c", 0.2463, 0, 0.1807], ["Pd", "4d", 0, 0.2491, 0.7484], ["Pd", "4e", 0.5, 0.2479, 0.6169], ["Pd", "8f", 0.25, 0.2464, 0.929], ["Ag", "2b", 0.5, 0, 0.3641], ["Te", "2b", 0.5, 0, 0.8672]], "relaxed_in": "r²SCAN", "starting_structure": "a calculated one from the Alexandria database"}, "values": {"plasma_frequency_eV": 2.9, "rms_fermi_velocity_1e5_m_per_s": 2.08, "resistivity_times_mean_free_path_1e-16_ohm_m2": 14.7, "lowest_plasma_frequency_eV": 2.3, "highest_plasma_frequency_eV": 3.18, "resistivity_times_mean_free_path_along_best_axis_1e-16_ohm_m2": 13.1, "resistivity_times_mean_free_path_along_worst_axis_1e-16_ohm_m2": 18.7, "spin_polarisation_of_current_percent": -9}, "ground_state": {"method": "r²SCAN", "program": "dft", "energy_above_hull_meV_per_atom": 45, "magnetic_order": "ferromagnetic", "kind_of_order_is_decided_in_this_method": false}, "notes_on_the_results": {"notes": ["The plasma frequency is 3.18 eV along c, 3.15 along b and 2.30 along a, with a root mean square of 2.90.", "The resistivity times λ is 13.1 × 10⁻¹⁶ Ω m² along b, 13.5 along c and 18.7 along a, with a harmonic mean of 14.7.", "The mean plasma frequency is 1.95 eV for the majority spin and 2.15 eV for the minority spin, which add in squares. In these sums the two spins have 0.41 and 0.75 states per eV and atom, with root-mean-square velocities of 2.36 and 1.91 × 10⁵ m/s. With one relaxation time, the current's spin polarisation is 9%, in favour of the minority spin.", "The remaining notes are on the crystal's structure and ground state.", "The magnetic order is undecided, since the lowest states are too close to rank with confidence. DFT often gives a metal weak moments that the real one lacks, so this one's may not be real."]}, "run_times": {"this_property": ["r²SCAN single point with band energies, 56 runs (16 atoms, 960 k-points, spin-polarised): from 2.5 min (bands at 64 k-points) to 6.1 min (bands at 265 k-points) on 16 vCPUs (Intel Xeon), summing to 4.1 h.", "BoltzTraP2, band interpolation and Boltzmann transport, 5 runs (16 atoms): from 8 s (39 bands, 64 irreducible k-points) to 62 s (40 bands, 2,685 irreducible k-points) on 4 vCPUs (AMD EPYC), summing to 1.7 min.", "BoltzTraP2, band interpolation and Boltzmann transport (16 atoms, 40 bands, 7,443 irreducible k-points): 4.1 min on 32 vCPUs (AMD EPYC).", "Together these used 68 vCPU-hours."]}}